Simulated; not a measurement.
{"formula": "AlGeF5", "space_group": "Immm", "property": "lattice thermal conductivity", "of": {"temperature_K": 300}, "method": {"name": "harmonic phonons by finite displacements in r²SCAN", "program": "Our DFT code for the forces and phonopy 4.13 for the interpolation, with our own scripts for the force constants and sums", "known_error": "In our tests of r²SCAN, 11 of 136 crystals with a measured structure had an imaginary mode, and in 7 crystals whose lowest mode was at 20i to 73i cm⁻¹, VASP's lay within 9 cm⁻¹ of it."}, "notes": ["Wavevectors q are in the reciprocal axes of the conventional cell.", "The remaining notes are on the crystal's structure and ground state.", "The gap of a halide in r²SCAN is typically 25 to 35% too narrow, by our tests."], "caution": "Some of these results are doubtful; see the notes after them.", "values": {"conductivity_W_per_m_K": null}, "structure": {"cell": {"a": 3.664, "b": 6.493, "c": 7.826}, "sites": [["Al", "2a", 0, 0, 0], ["Ge", "2c", 0.5, 0.5, 0], ["F", "2b", 0, 0.5, 0.5], ["F", "4g", 0, 0.2807, 0], ["F", "4i", 0, 0, 0.2274]], "relaxed_in": "r²SCAN", "starting_structure": "a calculated one from the Alexandria database"}, "ground_state": {"method": "r²SCAN", "program": "our DFT code", "energy_above_hull_meV_per_atom": 133, "magnetic_order": "none"}, "notes_on_the_results": {"notes": ["No conductivity was calculated, since the Boltzmann equation needs every phonon to be real.", "There are imaginary modes at 12 of the 12 wavevectors that were calculated. The lowest calculated mode is 168i cm⁻¹ at q = (1/2, 0, 1/2). It has 99% of its kinetic energy on F. F moves furthest. So the crystal would distort at 0 K, unless zero-point motion prevents it. Heat can make such a structure stable, which harmonic phonons can't show."]}, "run_times": {"this_property": ["Our DFT code, r²SCAN single point, 39 runs: from 13 s (7 atoms, 192 k-points) to 47 s (14 atoms, 96 k-points) on 4 vCPUs (Intel Xeon), summing to 21 min.", "Our DFT code, r²SCAN single point, 40 runs (28 atoms, 48 k-points): 10 to 28 s each on 16 vCPUs, summing to 12 min.", "Our DFT code, r²SCAN DFPT permittivity and Born charges with their ground state (7 atoms, 135 k-points, further k-points of its own for the field's response): 22 s on 4 vCPUs (Intel Xeon).", "phonopy, phonon spectrum and thermal properties from given force constants (7 atoms): 2 s on 4 vCPUs (AMD EPYC).", "phonopy, phonon density of states from given force constants (7 atoms): 2 s on 4 vCPUs (AMD EPYC).", "Together these used 4.6 vCPU-hours."]}}